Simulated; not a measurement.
{"formula": "KTl2CaCl5", "space_group": "Cmc2_1", "property": "Bader charges", "method": {"name": "r²SCAN+rVV10, with Bader's analysis of the density", "program": "our DFT code", "known_error": "In our tests on over 100 crystals, our DFT code's and VASP's mean charges of an element differed by 0.01 e in the median, and by about 0.3 e at most, in perchlorates, where our DFT code's match a calculation with all the electrons."}, "notes": ["Sites are numbered by element in the order of the structure's list, and are given only where an element's atoms differ by 0.05 e or more.", "A Bader charge is not an oxidation state: in a salt it's usually smaller, and in an alloy it also counts how the atoms share the space.", "Our own script averages the atoms' charges, and gives any maximum of the density on a bond between two like atoms of a non-metal or metalloid to those atoms.", "The values leave out spin–orbit coupling.", "The remaining notes are on the crystal's structure and ground state.", "Without spin–orbit coupling, the gap in r²SCAN+rVV10 of a halide of Tl or Pb is typically about 10% too narrow.", "With spin–orbit coupling a gap in r²SCAN+rVV10 is usually too narrow, so it needn't be nearer the real one than the gap without."], "caution": "The crystal's structure or ground state is in some doubt; see the notes after the results.", "values": {"mean_charges_e": {"K": 0.85, "Tl": 0.74, "Ca": 1.6, "Cl": -0.79}, "charges_of_unlike_sites_e": {"Cl1": -0.74, "Cl2": -0.79, "Cl3": -0.81, "Cl4": -0.79, "Cl5": -0.79}, "mean_basin_volumes_Å3": {"K": 21.0, "Tl": 32.3, "Ca": 13.3, "Cl": 33.9}}, "structure": {"cell": {"a": 4.121, "b": 18.269, "c": 14.772}, "sites": [["K", "4a", 0, 0.044, 0], ["Tl", "4a", 0, 0.3591, 0.1604], ["Tl", "4a", 0, 0.4268, 0.7957], ["Ca", "4a", 0, 0.264, 0.4147], ["Cl", "4a", 0, 0.0142, 0.6847], ["Cl", "4a", 0, 0.1197, 0.4574], ["Cl", "4a", 0, 0.2094, 0.0342], ["Cl", "4a", 0, 0.2509, 0.7891], ["Cl", "4a", 0, 0.4082, 0.3689]], "relaxed_in": "r²SCAN+rVV10", "starting_structure": "a calculated one from the Alexandria database"}, "ground_state": {"method": "r²SCAN+rVV10", "program": "our DFT code", "energy_above_hull_meV_per_atom": 70, "magnetic_order": "none"}, "notes_on_the_results": {"notes": ["The basins leave out 3% of the cell, where the density is under 0.001 electrons per bohr³.", "The remaining notes are on the crystal's structure and ground state.", "The crystal's relaxation moved far from the starting structure."]}, "run_times": {"this_property": ["Our DFT code, r²SCAN+rVV10 single point with Bader charges (18 atoms, 80 k-points): 31 s on 16 vCPUs (Intel Xeon)."]}}